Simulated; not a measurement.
{"series": "Capture at the levels of Bi_Si–Sb_Si in silicon", "what_changes": "the charge", "about": "These values are gathered from the members' own records, and the series may have further members that aren't given here. A pair of members is compared in the methods that have both. The methods disagree on it if two put it in opposite orders, each by more than any stated margin, and it's otherwise too close to tell if one is within that margin. Signs are counted likewise. A percentage is null where the mean size is within the margin. Agreement between methods doesn't show that they're right.", "quantities": [{"quantity": "the level above the valence band, in eV", "methods_and_checks": ["DFT, in supercells of 120 to 224 sites, with the screened hybrid HSE06, r²SCAN with 1/ε∞ of exact exchange (DD-r²SCAN), the middle-range hybrid HISS and plain r²SCAN. Each has its own band edges and its own curves, along the line between the two charges' minima. A small v is a vacancy. HSE06's levels passed their lab check, missing 55 measured ones, mostly in Si, Ge and GaN, by 0.13 eV on average (10% of the gap), while HISS's and r²SCAN's failed it. HSE06's differences within a host missed by 0.14 eV, nearly their own mean size, its only three in oxides were about 0.4 eV too shallow, and no gate oxide or silicon nitride was checked."], "members": [{"member": "(+2/+1)", "note": "Its own record has further notes.", "HSE06": 0.79, "DD-r²SCAN": 0.73, "HISS": 1.06, "r²SCAN": 0.46}, {"member": "(+1/0)", "note": "Its own record has further notes. In Bi_Si–Sb_Si(0), Sb has left its site.", "HSE06": 0.86, "DD-r²SCAN": 0.88, "HISS": 1.14, "r²SCAN": 0.67}], "agreement": {"margin": 0.03, "all methods": {"on_each_member's_sign": {"disagree": 0}, "on_each_pair's_order": {"disagree": 0}}, "DD-r²SCAN against HSE06": {"on_each_member's_sign": {"disagree": 0}, "on_each_pair's_order": {"disagree": 0}, "mean_difference": -0.02, "mean_absolute_difference_as_percent_of_the_mean_size": 4.8, "mean_absolute_difference_in_changes_between_members_as_percent_of_their_mean_size": 114.3}, "HISS against HSE06": {"on_each_member's_sign": {"disagree": 0}, "on_each_pair's_order": {"disagree": 0}, "mean_difference": 0.275, "mean_absolute_difference_as_percent_of_the_mean_size": 33.3, "mean_absolute_difference_in_changes_between_members_as_percent_of_their_mean_size": 14.3}, "r²SCAN against HSE06": {"on_each_member's_sign": {"disagree": 0}, "on_each_pair's_order": {"disagree": 0}, "mean_difference": -0.26, "mean_absolute_difference_as_percent_of_the_mean_size": 31.5, "mean_absolute_difference_in_changes_between_members_as_percent_of_their_mean_size": 200.0}}}, {"quantity": "the mean of the two charges' relaxation energies, in eV", "methods_and_checks": ["DFT, in supercells of 120 to 224 sites, with the screened hybrid HSE06, r²SCAN with 1/ε∞ of exact exchange (DD-r²SCAN), the middle-range hybrid HISS and plain r²SCAN. Each has its own band edges and its own curves, along the line between the two charges' minima. A small v is a vacancy. These missed their lab check: 20 in HSE06, mostly in GaN, were too large by 0.17 eV on average (53% of their mean), as an offset and not a factor, though changes within a host were good to 28%."], "members": [{"member": "(+2/+1)", "note": "Its own record has further notes.", "HSE06": 0.03, "DD-r²SCAN": 0.03, "HISS": 0.04, "r²SCAN": 0.02}, {"member": "(+1/0)", "note": "Its own record has further notes. In Bi_Si–Sb_Si(0), Sb has left its site. HSE06's, DD-r²SCAN's, HISS's and r²SCAN's rest on an extended curve."}]}, {"quantity": "the classical barrier to capturing a hole, in eV, where the level is in the gap and the curves give one under 2.5", "methods_and_checks": ["DFT, in supercells of 120 to 224 sites, with the screened hybrid HSE06, r²SCAN with 1/ε∞ of exact exchange (DD-r²SCAN), the middle-range hybrid HISS and plain r²SCAN. Each has its own band edges and its own curves, along the line between the two charges' minima. A small v is a vacancy. These missed their lab check: half of 16 in HSE06 were 0.12 to 2.3 eV where the measured activation energy is under 0.09, so a high one doesn't show that the real capture is slow."], "members": [{"member": "(+2/+1)", "note": "Its own record has further notes. HSE06's and HISS's rest on an extended curve."}, {"member": "(+1/0)", "note": "Its own record has further notes. In Bi_Si–Sb_Si(0), Sb has left its site. r²SCAN's rests on an extended curve."}]}]}